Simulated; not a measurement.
{"formula": "Ca4AuIn", "space_group": "C2/c", "property": "optical response and colour of a metal", "method": {"name": "r²SCAN", "program": "dft", "known_error": "In our tests on 21 metals, its reflectance near 633 nm missed the measured one by 4 percentage points in the median, but by 19 to 28 in copper, TiN and AuAl₂, and in an earlier test by 38 in VN."}, "notes": ["The spectrum is that of independent particles, without local fields or spin–orbit coupling. The free electrons' damping isn't calculated, but taken as 0.1 eV. The transitions between bands are smeared by 0.1 eV, and their lifetimes, which would smooth peaks and dips, are left out.", "A reflectance is a flat surface's at normal incidence, and the colour is that of its mirror reflection in daylight. They and ε are means over polarisations. The film is free-standing and has that mean ε, and the sunlight is AM1.5G. The sphere is far smaller than the wavelength, and a value for a range is a mean over photon energy.", "The lowest plasmon is taken as the first energy at which ε₁ rises through zero with an ε₂ under 2, or under 5 if that zero is sharp. The strongest peak of energy loss can lie far higher. Over 8 eV ε₁ often grazes zero, so the plasmon can be many eV wide, and another zero could have counted. Its energy hasn't been tested against measurement."], "structure": {"cell": {"a": 9.568, "b": 14.289, "c": 6.729, "beta": 120.88}, "sites": [["Ca", "8f", 0.1191, 0.1761, 0.0817], ["Ca", "8f", 0.2066, 0.4386, 0.2872], ["Au", "4e", 0, 0.0037, 0.25], ["In", "4e", 0, 0.6339, 0.25]], "relaxed_in": "r²SCAN", "starting_structure": "a calculated one from the Alexandria database"}, "values": {"unscreened_plasma_energy_of_free_electrons_eV": 2.59, "least_unscreened_plasma_energy_over_polarisations_eV": 2.34, "polarisation_of_plasmon_and_onset": "in the direction in which the crystal conducts best", "lowest_plasmon_eV": 10.02, "interband_onset_eV": null, "reflectance_percent": {"450 nm": 58, "550 nm": 66, "633 nm": 69, "650 nm": 69}, "permittivity_at_633_nm": {"ε1": -10, "ε2": 9.5}, "interband_ε2": {"0.5 eV": 73, "0.75 eV": 46, "1 eV": 31, "1.25 eV": 20, "1.5 eV": 16, "2 eV": 8.5, "3 eV": 3.0, "5 eV": 4.1}, "plasmonic_quality_−ε1/ε2_at_633_nm": 1.1, "colour_CIELAB": {"L*": 85, "a*": 0, "b*": 7, "C*": 7}, "sunlight_absorbed_by_an_opaque_piece_percent": 34, "daylight_through_a_10_nm_film_percent": 48, "width_of_hyperbolic_range_eV": 0.0, "absorption_of_a_small_sphere_in_water_um2_per_um3": {"400 to 700 nm": 50, "700 to 1350 nm": 6.4}, "mean_interband_ε2_from_800_to_2500_nm": 34}, "ground_state": {"method": "r²SCAN", "program": "dft", "energy_above_hull_meV_per_atom": 77, "magnetic_order": "none"}, "notes_on_the_results": {"notes": ["The free electrons' plasma energy is 2.59 eV (2.9 at 22° from c, 2.5 at 52° from a and 2.3 along b). The plasmon is given for light polarised in the direction in which the crystal conducts best. That polarisation's ε₁ first rises through zero at 4.30 eV, but with an ε₂ of 2.2 that is too damped to count as a plasmon. With such a loss a zero counts only if its width is under a fifth of its energy, and this one's width is 1.48 eV. The lowest zero that is sharp, or has little loss, is the plasmon at 10.02 eV.", "Up to 8 eV, the mean ε₂ of the transitions between bands has a local peak of 4.7 at 5.4 eV. For light polarised in the direction in which the crystal conducts best, the ε₂ of the transitions between bands is already over 1 at 0.3 eV, the lowest energy that is looked at, so no onset is given. A clear window, in which it stays under 1 just above the plasmon, is looked for only where the plasmon lies under 5 eV.", "At 633 nm, depending on the polarisation, the reflectance runs from 67 to 72%, a contrast of 5 points.", "Between 0.5 and 5 eV, a small sphere of it in water absorbs with its most prominent peak at 3.14 eV, where its cross-section for each volume is 104 μm² per μm³ and ε is −2.8 + 2.7i for the polarisation that absorbs most. The sphere's plasmon needs ε₁ near −3.5 and a small ε₂.", "From 3.67 eV to 4.30 eV, ε₁ is negative for one polarisation and positive for another, and that is the widest of several such stretches. But to count as hyperbolic it has to be larger in size than ε₂ in both, and no such range is 0.05 eV wide. Within that stretch it comes nearest at 3.93 eV, where ε is −0.67 + 2.5i at 6° from c and 0.55 + 2.1i along b."]}, "run_times": {"this_property": ["r²SCAN single point with independent-particle optics (12 atoms, 175 k-points, 220 bands, k·p interpolation between the k-points): 95 s on 16 vCPUs (Intel Xeon)."]}}